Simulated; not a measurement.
{"formula": "CaHf(BO3)2", "space_group": "R-3", "property": "Seebeck coefficient against doping and temperature", "of": {"carriers": "holes"}, "method": {"name": "Boltzmann equation at a constant relaxation time, on r²SCAN's bands with spin–orbit coupling", "program": "The DFT code and BoltzTraP2 26.3.1", "known_error": "In our only tests with gaps over 1 eV in r²SCAN, on three oxides and TiCoSb, whose gaps reach 2.2 eV, it fell short of all 14 measured coefficients, typically by a third."}, "notes": ["BoltzTraP2 interpolated the bands from 135 k-points that symmetry leaves distinct, and misses further points near the edges by about 1 meV.", "Each mass is that of one parabolic band with as many holes and the same conductivity or Seebeck coefficient.", "The values without an axis are for grains of all orientations side by side.", "While one sign of carrier conducts, the coefficient depends on how the relaxation time changes with energy, and not on its length. The second set of values has scattering in proportion to the density of states, which in doped crystals missed measurements by more, nearly always falling short, and sometimes had the wrong sign.", "Doping only moves the Fermi level in the static crystal's bands, which is crude at 10²¹ per cm³. Phonon drag and polarons are left out, and whether the crystal can be so doped or so heated isn't calculated.", "The remaining notes are on the crystal's structure and ground state.", "The gap in r²SCAN is typically 20 to 30% too narrow, by our tests."], "caution": "Some of these results are doubtful; see the notes after them.", "structure": {"cell": {"a": 4.924, "c": 16.055}, "sites": [["Ca", "3a", 0, 0, 0], ["Hf", "3b", 0, 0, 0.5], ["B", "6c", 0, 0, 0.243], ["O", "18f", 0.0381, 0.4064, 0.9102]], "relaxed_in": "r²SCAN", "starting_structure": "a calculated one, made by putting other elements into a structure from the Materials Project or the Crystallography Open Database and relaxing it with the learned potential PET-OMat"}, "values": {"net_doping_per_cm3": [1e+18, 1e+19, 1e+20, 1e+21], "seebeck_coefficient_microvolt_per_K": {"300 K": [696, 498, 304, 136], "600 K": [787, 589, 391, 199], "900 K": [828, 629, 431, 235]}, "seebeck_coefficient_with_scattering_by_density_of_states_microvolt_per_K": {"300 K": [620, 422, 228, 65], "600 K": [722, 524, 327, 143], "900 K": [780, 581, 384, 192]}, "seebeck_coefficient_by_axis_microvolt_per_K": {"a": {"300 K": [701, 503, 309, 141], "600 K": [791, 593, 395, 203], "900 K": [829, 631, 433, 236]}, "c": {"300 K": [663, 465, 269, 91], "600 K": [748, 550, 352, 162], "900 K": [811, 613, 415, 224]}}, "conductivity_over_relaxation_time_1e18_per_ohm_m_s": {"300 K": [0.013, 0.13, 1.3, 11], "600 K": [0.0089, 0.089, 0.88, 8.0], "900 K": [0.0066, 0.066, 0.66, 6.1]}, "conductivity_over_relaxation_time_by_axis_1e18_per_ohm_m_s": {"a": {"300 K": [0.017, 0.17, 1.6, 15], "600 K": [0.012, 0.12, 1.2, 11], "900 K": [0.0091, 0.091, 0.9, 8.5]}, "c": {"300 K": [0.0052, 0.051, 0.49, 3.4], "600 K": [0.0026, 0.026, 0.26, 2.1], "900 K": [0.0017, 0.017, 0.17, 1.5]}}, "fermi_level_below_the_valence_band_top_eV": {"300 K": [-0.14, -0.08, -0.02, 0.06], "600 K": [-0.36, -0.24, -0.12, 0.01], "900 K": [-0.59, -0.41, -0.23, -0.05]}, "conductivity_mass_in_electron_masses": {"300 K": [2.2, 2.2, 2.3, 2.6], "600 K": [3.2, 3.2, 3.2, 3.5], "900 K": [4.3, 4.3, 4.3, 4.6]}, "seebeck_mass_in_electron_masses": {"300 K": [4.8, 4.8, 4.9, 5.3], "600 K": [4.9, 4.9, 4.8, 4.8], "900 K": [4.4, 4.4, 4.4, 4.3]}, "highest_power_factor_over_relaxation_time_1e10_W_per_m_K2_s": {"300 K": 20, "600 K": 32, "900 K": 34}, "doping_at_that_power_factor_per_cm3": {"300 K": 9e+20, "600 K": 1e+21, "900 K": 1e+21}, "seebeck_coefficient_at_that_power_factor_microvolt_per_K": {"300 K": 140, "600 K": 199, "900 K": 235}, "gap_of_these_bands_eV": 5.69}, "ground_state": {"method": "r²SCAN", "program": "dft", "energy_above_hull_meV_per_atom": 0, "magnetic_order": "none"}, "notes_on_the_results": {"notes": ["The bands have a gap of 5.69 eV, against a gap of 5.71 eV without spin–orbit coupling.", "Within 0.3 eV of their top, the valence bands have maxima at the zone-boundary point k = (0, 0.5, 1) (3 valleys), at a point near k = (0.67, −0.39, 0.21) (6 valleys, 0.27 eV lower) and at Γ (one valley, 0.29 eV lower). Here k is in the reciprocal axes of the conventional cell. Valleys with a barrier of under 15 meV between them count as one.", "The highest power factor is sought among the dopings of 10¹⁷ to 10²¹ per cm³ that give the coefficient the carriers' own sign, and leave the Fermi level within 0.5 eV of the gap. At 600 and 900 K it is still rising at one of those limits."]}, "run_times": {"this_property": ["r²SCAN+SOC single point with band energies, 2 runs (10 atoms, 98 k-points): 10 s (bands at 74 k-points) and 10 s (bands at 85 k-points) on 16 vCPUs (AMD EPYC).", "BoltzTraP2, band interpolation and Boltzmann transport (10 atoms, 12 bands, 135 irreducible k-points): 7 s on 4 vCPUs (Intel Xeon).", "BoltzTraP2, band interpolation and search for valleys (10 atoms, 12 bands, 135 irreducible k-points): 3 s on 4 vCPUs (Intel Xeon).", "Together these used 6.0 vCPU-minutes."]}}